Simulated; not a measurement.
{"formula": "K3In2As3", "space_group": "Cmce", "property": "spin–orbit splittings at the band edges", "method": {"name": "r²SCAN with spin–orbit coupling", "program": "dft", "known_error": "In our tests on 11 semiconductors with no atom heavier than tellurium, r²SCAN's split-off energies were typically 5% under the measured ones (in Carrier and Wei, arXiv:cond-mat/0403409), while its gaps are usually too narrow, and its spin splittings have had only one test against measurement (Sakano et al., arXiv:1205.3005)."}, "notes": ["The bands, and so the gap, were made self-consistent with spin–orbit coupling, with no atom moved.", "The crystal has an inversion, which with time reversal keeps every level twofold, so no band's spins are split.", "Coordinates of k are in the reciprocal axes of the conventional cell.", "The remaining notes are on the crystal's structure and ground state.", "The gap in r²SCAN+rVV10 is typically 20 to 30% too narrow, by our tests."], "caution": "The crystal's structure or ground state is in some doubt; see the notes after the results.", "values": {"r²SCAN_gap_without_the_coupling_eV": 1.17, "r²SCAN_gap_with_the_coupling_eV": 1.17, "valence_top_at": "zone-boundary point k = (1, 0, 0)", "conduction_bottom_at": "Γ", "valence_spin_splitting_meV": 0, "valence_spin_splitting_coefficient_α_eV_Å": 0, "conduction_spin_splitting_meV": 0, "conduction_spin_splitting_coefficient_α_eV_Å": 0}, "structure": {"cell": {"a": 19.758, "b": 6.766, "c": 14.759}, "sites": [["K", "8f", 0, 0.1541, 0.1393], ["K", "16g", 0.1573, 0.2278, 0.8246], ["In", "8d", 0.239, 0, 0], ["In", "8d", 0.4166, 0, 0], ["As", "8f", 0, 0.1655, 0.3814], ["As", "16g", 0.1741, 0.2259, 0.5988]], "relaxed_in": "r²SCAN+rVV10", "starting_structure": "a measured one from the Crystallography Open Database"}, "ground_state": {"method": "r²SCAN+rVV10", "program": "dft", "energy_above_hull_meV_per_atom": 0, "magnetic_order": "none"}, "notes_on_the_results": {"notes": ["Without the coupling, neither edge is a threefold level that lies clear of the other bands, so no split-off energy is given.", "The remaining notes are on the crystal's structure and ground state.", "Learned potentials relaxed some other structures of this formula and put them higher, and DFT didn't calculate them, so one may still be lower."]}, "run_times": {"this_property": ["r²SCAN single point (32 atoms, 12 k-points): 41 s on 4 vCPUs (Intel Xeon).", "r²SCAN single point (32 atoms, 48 k-points): 21 s on 16 vCPUs (Intel Xeon).", "r²SCAN single point with band energies, 2 runs (32 atoms, 12 k-points): 9 s (bands at 10 k-points) and 28 s (bands at 44 k-points) on 16 vCPUs (AMD EPYC).", "r²SCAN+SOC single point with band energies (32 atoms, 12 k-points, with a search for the band edges over many further k-points): 55 s on 16 vCPUs (AMD EPYC).", "Together these used 33 vCPU-minutes."]}}